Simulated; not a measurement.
{"formula": "SrTcN3", "space_group": "C2/c", "property": "spin–orbit splittings at the band edges", "method": {"name": "r²SCAN with spin–orbit coupling", "program": "dft", "known_error": "In our tests on 11 semiconductors with no atom heavier than tellurium, r²SCAN's split-off energies were typically 5% under the measured ones (in Carrier and Wei, arXiv:cond-mat/0403409), while its gaps are usually too narrow, and its spin splittings have had only one test against measurement (Sakano et al., arXiv:1205.3005)."}, "notes": ["The bands, and so the gap, were made self-consistent with spin–orbit coupling, with no atom moved.", "The crystal has an inversion, which with time reversal keeps every level twofold, so no band's spins are split.", "Coordinates of k are in the reciprocal axes of the conventional cell.", "The remaining notes are on the crystal's structure and ground state.", "The gap in r²SCAN is typically 20 to 30% too narrow, by our tests."], "values": {"r²SCAN_gap_without_the_coupling_eV": 1.91, "r²SCAN_gap_with_the_coupling_eV": 1.9, "valence_top_at": "near k = (0.89, 0, 0.15)", "conduction_bottom_at": "near k = (0.46, 0, −0.12)", "valence_spin_splitting_meV": 0, "valence_spin_splitting_coefficient_α_eV_Å": 0, "conduction_spin_splitting_meV": 0, "conduction_spin_splitting_coefficient_α_eV_Å": 0}, "structure": {"cell": {"a": 10.83, "b": 10.435, "c": 6.08, "beta": 105.27}, "sites": [["Sr", "4e", 0, 0.0927, 0.25], ["Sr", "4e", 0, 0.6723, 0.25], ["Tc", "8f", 0.2115, 0.4124, 0.257], ["N", "8f", 0.1235, 0.1099, 0.6671], ["N", "8f", 0.1378, 0.2703, 0.1662], ["N", "8f", 0.1542, 0.4759, 0.5067]], "relaxed_in": "r²SCAN", "starting_structure": "a calculated one from the Materials Project"}, "ground_state": {"method": "r²SCAN", "program": "dft", "energy_above_hull_meV_per_atom": 84, "magnetic_order": "none"}, "notes_on_the_results": {"notes": ["Without the coupling, neither edge is a threefold level that lies clear of the other bands, so no split-off energy is given."]}, "run_times": {"this_property": ["r²SCAN+SOC single point with band energies (20 atoms, 30 k-points, with a search for the band edges over many further k-points): 14 s on 16 vCPUs (AMD EPYC)."]}}